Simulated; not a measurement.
{"formula": "UGeO4", "space_group": "I4_1/a", "property": "a calculation that gave no result", "of": {"calculation": "the phonons' Boltzmann equation", "settings": {"functional": "r2SCAN+U", "temperature": 300, "grain": 100}}, "method": {"name": "the phonons' Boltzmann equation, for the crystal as relaxed in r²SCAN+U (U = 1 eV on uranium)", "program": "dft"}, "notes": ["The remaining notes are on the crystal's structure and ground state.", "The ground state's moments on uranium are the spins alone, without the orbital moments that spin–orbit coupling brings. The real moments on uranium, and their order, may be quite different, or they may vanish.", "In our tests on UO₂, CeO₂ and CeF₃, the gap in r²SCAN+U was about 1 to 3 eV too narrow (against the measured gaps in Chen and Kaltsoyannis, J. Phys. Chem. C 126, 11426, 2022; Lukens et al., Chemical Science, 2023; and Itoh et al., Journal of Luminescence, 2009).", "With spin–orbit coupling a gap in r²SCAN+U is usually too narrow, so it needn't be nearer the real one than the gap without.", "r²SCAN+U can choose the wrong magnetic order, or give one to a crystal that really has none."], "caution": "The crystal's structure or ground state is in some doubt; see the notes after the results.", "structure": {"origin_choice": 2, "cell": {"a": 5.095, "c": 11.318}, "sites": [["U", "4a", 0, 0.25, 0.125], ["Ge", "4b", 0, 0.25, 0.625], ["O", "16f", 0.157, 0.0057, 0.2962]], "relaxed_in": "r²SCAN+U (U = 1 eV on uranium)", "starting_structure": "a calculated one from the Materials Project"}, "ground_state": {"method": "r²SCAN+U", "program": "dft", "energy_above_hull_meV_per_atom": 9, "magnetic_order": "antiferromagnetic"}, "notes_on_the_results": {"notes": ["It was stopped before it finished.", "The remaining notes are on the crystal's structure and ground state.", "An order of the f orbitals strains the crystal by up to 0.5% and shifts atoms by up to 0.04 Å, which is averaged out in the structure that is given."]}, "run_times": {"this_calculation": ["Drawing of randomly displaced supercells: 2 s on 4 vCPUs (AMD EPYC).", "PBEsol+U single point, 2 runs (24 atoms, 40 k-points, spin-polarised): 31 to 75 s each on 16 vCPUs (AMD EPYC).", "PBEsol+U single point, 2 runs (24 atoms, 18 k-points, spin-polarised, light settings): 43 to 48 s each on 4 vCPUs (AMD EPYC).", "PBEsol+U search for the lowest filling of the orbitals, 2 runs (24 atoms, 12 k-points, spin-polarised, light settings): 56 s to 2.8 min each on 4 vCPUs (AMD EPYC).", "r²SCAN+U single point, with its SCF unconverged, 59 runs (spin-polarised): from 7.0 min (72 atoms, 2×2×2 k-mesh) to 73 min (120 atoms, 12 k-points) on 16 vCPUs (AMD EPYC), summing to 25 h.", "PBEsol+U relaxation, 2 runs (24 atoms, spin-polarised): 5.8 min (40 k-points, 15 steps) and 6.0 min (140 k-points, 2 steps) on 16 vCPUs (AMD EPYC).", "r²SCAN+U single point, 32 runs (spin-polarised): from 15 min (72 atoms, 2×2×2 k-mesh) to 2.1 h (120 atoms, 12 k-points) on 32 vCPUs, summing to 26 h.", "r²SCAN+U single point, 3 runs (72 atoms, spin-polarised): from 13 min (12 k-points) to 30 min (8 k-points) on 16 vCPUs (AMD EPYC), summing to 63 min.", "PBEsol+U single point with band energies, 2 runs (24 atoms, 140 k-points, spin-polarised): 1.7 min (bands at 22 k-points) and 3.1 min (bands at 128 k-points) on 16 vCPUs (AMD EPYC).", "PBEsol+U DFPT permittivity and Born charges with their ground state (24 atoms, 40 k-points, 256-point k-mesh for the field's response in a reduced basis, spin-polarised): 8.9 min on 32 vCPUs (AMD EPYC).", "Together these used 1274 vCPU-hours."]}}